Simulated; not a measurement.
{"material": "amorphous La₀.₉Ti₀.₁O₁.₅₅ on 4H-SiC", "family": "amorphous insulators on GaN and silicon carbide", "design": {"channel": "4H-SiC", "host": "La", "guest": "Ti", "share": 0.1, "nitrogen": 0}, "what": "one periodic stack of partly crystallised La₀.₉Ti₀.₁O₁.₅₅ and 4H-SiC(0001), with two interfaces", "formula": "La30Ti3C120H24O63Si120", "method": "Quenched from the melt with the learned potential PET-MAD, and partly relaxed in r²SCAN with the channel's inner planes held. The barriers use this stack's line-up, HSE06 edges for the channel, and dielectric-dependent PBE0 edges for the vibrating glass. The channel is two mirrored halves, whose backs are capped with hydrogen and face each other across a gap.", "check_against_measurements": {"summary": "Barriers for holes were compared with 18 photoemission values from three groups, mostly of simple oxides on GaN. A change of insulator within one group's values was 0.63 eV off, against 1.03 eV for predicting no change, but among the metal oxides alone it was hardly better than predicting no change. Barriers for electrons failed the same check (1.6 eV off, no better than no change), and oxynitrides, the interface's own dipole and the other properties are unchecked.", "properties": {"barrier for holes": {"bar": "missed, with an error in a change of 0.63 eV, where 0.5 was allowed and predicting no change gives 1.03", "least_change_taken_as_resolved": "0.65 eV"}}, "failed": {"barrier for electrons": "an error in a change of 1.63 eV, against a bar of 0.50 and 1.60 for predicting no change"}}, "known_limit": "Against 12 measured cases on GaN and SiC, ten of this method's conduction edges were within about 0.8 eV, as often high as low. MgO's was about 3 eV too low, and that of an oxide of Al and Ti 1.5 eV too high. So a change in the barrier for electrons between insulators was no better than predicting none.", "caveats": ["By our own rule, a cell is partly crystallised if its cations' strongest Bragg peak is over half a perfect crystal's. Glassy ones have 0.15 to 0.4 of it, and some lie between.", "The hybrid's gaps of these glasses can miss those of real films by about 2 eV either way. Silica's is 9.9 eV against a measured 8.9 (Afanas'ev and Stesmans, 2000), and MgO's barriers on GaN are 2.3 eV for holes and 0.1 for electrons, against a measured 1.2 and 2.8 (Supardan and colleagues, 2019)."], "quench_ps": 13.8, "partly_crystallised": true, "strongest_bragg_peak_of_the_cations": 0.568, "barriers_ev": {"electrons": 0.4, "holes": 1.578}, "r2scan_gap_at_one_k_point_ev": 1.738, "largest_force_left_ev_angstrom": 0.062, "structure_from_learned_potential": {"lattice_angstrom": [[9.228, 5.328, 0.0], [-9.228, 5.328, 0.0], [0.0, 0.0, 46.051]], "sites_fractional": [["Si", 0.9986, 0.5039, 0.5961], ["Si", 0.1625, 0.8349, 0.5941], ["Si", 0.0075, 0.0047, 0.595], ["Si", 0.1694, 0.3386, 0.5953], ["Si", 0.3324, 0.67, 0.5958], ["Si", 0.3344, 0.1682, 0.5914], ["Si", 0.5005, 0.5018, 0.5969], ["Si", 0.6661, 0.8356, 0.5966], ["Si", 0.495, 0.9985, 0.5956], ["Si", 0.6668, 0.3344, 0.5969], ["Si", 0.8339, 0.6721, 0.5962], ["Si", 0.8354, 0.1678, 0.5975], ["C", 0.1657, 0.6682, 0.5814], ["C", 0.3319, 0.0003, 0.5804], ["C", 0.1689, 0.1722, 0.5804], ["C", 0.3356, 0.5038, 0.582], ["C", 0.5, 0.8351, 0.5817], ["C", 0.503, 0.3371, 0.5817], ["C", 0.6651, 0.6684, 0.5823], ["C", 0.8357, 0.0021, 0.5828], ["C", 0.6668, 0.1669, 0.5831], ["C", 0.8315, 0.502, 0.5823], ["C", 0.9984, 0.8358, 0.5805], ["C", 0.9997, 0.3353, 0.5824], ["Si", 0.1663, 0.6665, 0.5406], ["Si", 0.3332, 0.0, 0.5399], ["Si", 0.167, 0.1675, 0.5399], ["Si", 0.334, 0.5009, 0.5409], ["Si", 0.5001, 0.8335, 0.5408], ["Si", 0.5007, 0.3342, 0.5405], ["Si", 0.6661, 0.6669, 0.5411], ["Si", 0.8335, 0.0003, 0.5412], ["Si", 0.6671, 0.1668, 0.5414], ["Si", 0.8328, 0.5002, 0.5411], ["Si", 0.9991, 0.8333, 0.5403], ["Si", 0.9996, 0.3334, 0.5411], ["C", 0.1667, 0.5, 0.5269], ["C", 0.3333, 0.8333, 0.5269], ["C", 0.1667, 1.0, 0.5269], ["C", 0.3333, 0.3333, 0.5269], ["C", 0.5, 0.6667, 0.5269], ["C", 0.5, 0.1667, 0.5269], ["C", 0.6667, 0.5, 0.5269], ["C", 0.8333, 0.8333, 0.5269], ["C", 0.6667, 1.0, 0.5269], ["C", 0.8333, 0.3333, 0.5269], ["C", 0.0, 0.6667, 0.5269], ["C", 0.0, 0.1667, 0.5269], ["Si", 0.1667, 0.5, 0.4857], ["Si", 0.3333, 0.8333, 0.4857], ["Si", 0.1667, 1.0, 0.4857], ["Si", 0.3333, 0.3333, 0.4857], ["Si", 0.5, 0.6667, 0.4857], ["Si", 0.5, 0.1667, 0.4857], ["Si", 0.6667, 0.5, 0.4857], ["Si", 0.8333, 0.8333, 0.4857], ["Si", 0.6667, 1.0, 0.4857], ["Si", 0.8333, 0.3333, 0.4857], ["Si", 0.0, 0.6667, 0.4857], ["Si", 0.0, 0.1667, 0.4857], ["C", 0.1667, 0.6667, 0.472], ["C", 0.3333, 0.0, 0.472], ["C", 0.1667, 0.1667, 0.472], ["C", 0.3333, 0.5, 0.472], ["C", 0.5, 0.8333, 0.472], ["C", 0.5, 0.3333, 0.472], ["C", 0.6667, 0.6667, 0.472], ["C", 0.8333, 0.0, 0.472], ["C", 0.6667, 0.1667, 0.472], ["C", 0.8333, 0.5, 0.472], ["C", 0.0, 0.8333, 0.472], ["C", 0.0, 0.3333, 0.472], ["Si", 0.1667, 0.6667, 0.431], ["Si", 0.3333, 0.0, 0.431], ["Si", 0.1667, 0.1667, 0.431], ["Si", 0.3333, 0.5, 0.431], ["Si", 0.5, 0.8333, 0.431], ["Si", 0.5, 0.3333, 0.431], ["Si", 0.6667, 0.6667, 0.431], ["Si", 0.8333, 0.0, 0.431], ["Si", 0.6667, 0.1667, 0.431], ["Si", 0.8333, 0.5, 0.431], ["Si", 0.0, 0.8333, 0.431], ["Si", 0.0, 0.3333, 0.431], ["C", 1.0, 0.5, 0.4175], ["C", 0.1667, 0.8333, 0.4175], ["C", 0.0, 0.0, 0.4175], ["C", 0.1667, 0.3333, 0.4175], ["C", 0.3333, 0.6667, 0.4175], ["C", 0.3333, 0.1667, 0.4175], ["C", 0.5, 0.5, 0.4175], ["C", 0.6667, 0.8333, 0.4175], ["C", 0.5, 1.0, 0.4175], ["C", 0.6667, 0.3333, 0.4175], ["C", 0.8333, 0.6667, 0.4175], ["C", 0.8333, 0.1667, 0.4175], ["Si", 1.0, 0.5, 0.3764], ["Si", 0.1667, 0.8333, 0.3764], ["Si", 0.0, 0.0, 0.3764], ["Si", 0.1667, 0.3333, 0.3764], ["Si", 0.3333, 0.6667, 0.3764], ["Si", 0.3333, 0.1667, 0.3764], ["Si", 0.5, 0.5, 0.3764], ["Si", 0.6667, 0.8333, 0.3764], ["Si", 0.5, 1.0, 0.3764], ["Si", 0.6667, 0.3333, 0.3764], ["Si", 0.8333, 0.6667, 0.3764], ["Si", 0.8333, 0.1667, 0.3764], ["C", 0.1667, 0.6667, 0.3627], ["C", 0.3333, 0.0, 0.3627], ["C", 0.1667, 0.1667, 0.3627], ["C", 0.3333, 0.5, 0.3627], ["C", 0.5, 0.8333, 0.3627], ["C", 0.5, 0.3333, 0.3627], ["C", 0.6667, 0.6667, 0.3627], ["C", 0.8333, 0.0, 0.3627], ["C", 0.6667, 0.1667, 0.3627], ["C", 0.8333, 0.5, 0.3627], ["C", 0.0, 0.8333, 0.3627], ["C", 0.0, 0.3333, 0.3627], ["H", 0.1667, 0.6667, 0.3395], ["H", 0.3333, 0.0, 0.3395], ["H", 0.1667, 0.1667, 0.3395], ["H", 0.3333, 0.5, 0.3395], ["H", 0.5, 0.8333, 0.3395], ["H", 0.5, 0.3333, 0.3395], ["H", 0.6667, 0.6667, 0.3395], ["H", 0.8333, 0.0, 0.3395], ["H", 0.6667, 0.1667, 0.3395], ["H", 0.8333, 0.5, 0.3395], ["H", 0.0, 0.8333, 0.3395], ["H", 0.0, 0.3333, 0.3395], ["Si", 0.9999, 0.4963, 0.9994], ["Si", 0.173, 0.8442, 0.9999], ["Si", 0.9999, 0.0005, 0.9991], ["Si", 0.1667, 0.3329, 0.0044], ["Si", 0.3331, 0.6679, 0.9978], ["Si", 0.3352, 0.1716, 0.9994], ["Si", 0.5038, 0.5034, 0.9998], ["Si", 0.6718, 0.8333, 0.998], ["Si", 0.5037, 0.0021, 0.9973], ["Si", 0.6674, 0.3325, 0.9993], ["Si", 0.8413, 0.6678, 0.9984], ["Si", 0.8353, 0.1606, 0.0014], ["C", 0.1668, 0.6687, 0.0122], ["C", 0.3403, 0.0065, 0.0134], ["C", 0.1669, 0.1654, 0.0141], ["C", 0.3358, 0.5033, 0.0136], ["C", 0.5019, 0.8335, 0.0117], ["C", 0.5023, 0.3359, 0.0135], ["C", 0.672, 0.6677, 0.0128], ["C", 0.8342, 0.9962, 0.0145], ["C", 0.6688, 0.1663, 0.0131], ["C", 0.8349, 0.4986, 0.0132], ["C", 0.003, 0.8362, 0.0134], ["C", 0.9997, 0.3324, 0.0147], ["Si", 0.1668, 0.6673, 0.0539], ["Si", 0.3351, 0.0013, 0.0542], ["Si", 0.1665, 0.166, 0.055], ["Si", 0.3338, 0.5009, 0.0548], ["Si", 0.5003, 0.8335, 0.0535], ["Si", 0.5007, 0.3338, 0.0544], ["Si", 0.668, 0.6671, 0.054], ["Si", 0.833, 0.9985, 0.0548], ["Si", 0.6663, 0.1661, 0.0542], ["Si", 0.8335, 0.4998, 0.0542], ["Si", 0.0001, 0.8337, 0.0543], ["Si", 0.9998, 0.3333, 0.0553], ["C", 0.1667, 0.5, 0.0682], ["C", 0.3333, 0.8333, 0.0682], ["C", 0.1667, 1.0, 0.0682], ["C", 0.3333, 0.3333, 0.0682], ["C", 0.5, 0.6667, 0.0682], ["C", 0.5, 0.1667, 0.0682], ["C", 0.6667, 0.5, 0.0682], ["C", 0.8333, 0.8333, 0.0682], ["C", 0.6667, 1.0, 0.0682], ["C", 0.8333, 0.3333, 0.0682], ["C", 0.0, 0.6667, 0.0682], ["C", 0.0, 0.1667, 0.0682], ["Si", 0.1667, 0.5, 0.1094], ["Si", 0.3333, 0.8333, 0.1094], ["Si", 0.1667, 1.0, 0.1094], ["Si", 0.3333, 0.3333, 0.1094], ["Si", 0.5, 0.6667, 0.1094], ["Si", 0.5, 0.1667, 0.1094], ["Si", 0.6667, 0.5, 0.1094], ["Si", 0.8333, 0.8333, 0.1094], ["Si", 0.6667, 1.0, 0.1094], ["Si", 0.8333, 0.3333, 0.1094], ["Si", 0.0, 0.6667, 0.1094], ["Si", 0.0, 0.1667, 0.1094], ["C", 0.1667, 0.6667, 0.123], ["C", 0.3333, 0.0, 0.123], ["C", 0.1667, 0.1667, 0.123], ["C", 0.3333, 0.5, 0.123], ["C", 0.5, 0.8333, 0.123], ["C", 0.5, 0.3333, 0.123], ["C", 0.6667, 0.6667, 0.123], ["C", 0.8333, 0.0, 0.123], ["C", 0.6667, 0.1667, 0.123], ["C", 0.8333, 0.5, 0.123], ["C", 0.0, 0.8333, 0.123], ["C", 0.0, 0.3333, 0.123], ["Si", 0.1667, 0.6667, 0.164], ["Si", 0.3333, 0.0, 0.164], ["Si", 0.1667, 0.1667, 0.164], ["Si", 0.3333, 0.5, 0.164], ["Si", 0.5, 0.8333, 0.164], ["Si", 0.5, 0.3333, 0.164], ["Si", 0.6667, 0.6667, 0.164], ["Si", 0.8333, 0.0, 0.164], ["Si", 0.6667, 0.1667, 0.164], ["Si", 0.8333, 0.5, 0.164], ["Si", 0.0, 0.8333, 0.164], ["Si", 0.0, 0.3333, 0.164], ["C", 1.0, 0.5, 0.1776], ["C", 0.1667, 0.8333, 0.1776], ["C", 0.0, 0.0, 0.1776], ["C", 0.1667, 0.3333, 0.1776], ["C", 0.3333, 0.6667, 0.1776], ["C", 0.3333, 0.1667, 0.1776], ["C", 0.5, 0.5, 0.1776], ["C", 0.6667, 0.8333, 0.1776], ["C", 0.5, 1.0, 0.1776], ["C", 0.6667, 0.3333, 0.1776], ["C", 0.8333, 0.6667, 0.1776], ["C", 0.8333, 0.1667, 0.1776], ["Si", 1.0, 0.5, 0.2187], ["Si", 0.1667, 0.8333, 0.2187], ["Si", 0.0, 0.0, 0.2187], ["Si", 0.1667, 0.3333, 0.2187], ["Si", 0.3333, 0.6667, 0.2187], ["Si", 0.3333, 0.1667, 0.2187], ["Si", 0.5, 0.5, 0.2187], ["Si", 0.6667, 0.8333, 0.2187], ["Si", 0.5, 1.0, 0.2187], ["Si", 0.6667, 0.3333, 0.2187], ["Si", 0.8333, 0.6667, 0.2187], ["Si", 0.8333, 0.1667, 0.2187], ["C", 0.1667, 0.6667, 0.2324], ["C", 0.3333, 0.0, 0.2324], ["C", 0.1667, 0.1667, 0.2324], ["C", 0.3333, 0.5, 0.2324], ["C", 0.5, 0.8333, 0.2324], ["C", 0.5, 0.3333, 0.2324], ["C", 0.6667, 0.6667, 0.2324], ["C", 0.8333, 0.0, 0.2324], ["C", 0.6667, 0.1667, 0.2324], ["C", 0.8333, 0.5, 0.2324], ["C", 0.0, 0.8333, 0.2324], ["C", 0.0, 0.3333, 0.2324], ["H", 0.1667, 0.6667, 0.2556], ["H", 0.3333, 0.0, 0.2556], ["H", 0.1667, 0.1667, 0.2556], ["H", 0.3333, 0.5, 0.2556], ["H", 0.5, 0.8333, 0.2556], ["H", 0.5, 0.3333, 0.2556], ["H", 0.6667, 0.6667, 0.2556], ["H", 0.8333, 0.0, 0.2556], ["H", 0.6667, 0.1667, 0.2556], ["H", 0.8333, 0.5, 0.2556], ["H", 0.0, 0.8333, 0.2556], ["H", 0.0, 0.3333, 0.2556], ["La", 0.6697, 0.5186, 0.9306], ["La", 0.7289, 0.5276, 0.6683], ["O", 0.6933, 0.934, 0.7869], ["O", 0.3527, 0.0951, 0.7872], ["O", 0.6826, 0.8356, 0.9628], ["O", 0.4893, 0.4976, 0.7985], ["O", 0.465, 0.4585, 0.6935], ["La", 0.7791, 0.3598, 0.7359], ["O", 0.8577, 0.6626, 0.9634], ["O", 0.3141, 0.8533, 0.9053], ["O", 0.4146, 0.3442, 0.9109], ["O", 0.5066, 0.0073, 0.9616], ["O", 0.6166, 0.2935, 0.6992], ["O", 0.1575, 0.8423, 0.6286], ["O", 0.5171, 0.8942, 0.6893], ["O", 0.4971, 0.4914, 0.6326], ["O", 0.9151, 0.8396, 0.7846], ["O", 0.6468, 0.2783, 0.9007], ["La", 0.167, 0.6235, 0.7352], ["La", 0.8164, 0.2763, 0.9325], ["O", 0.0247, 0.2341, 0.9184], ["La", 0.9144, 0.7553, 0.7317], ["La", 0.8077, 0.4068, 0.8625], ["O", 0.6939, 0.5343, 0.8476], ["O", 0.895, 0.9682, 0.7314], ["La", 0.0411, 0.3834, 0.6649], ["O", 0.3244, 0.6571, 0.9623], ["La", 0.2675, 0.3957, 0.9385], ["O", 0.6653, 0.8387, 0.6322], ["O", 0.4206, 0.6565, 0.8446], ["O", 0.7453, 0.0282, 0.9145], ["O", 0.3195, 0.569, 0.902], ["La", 0.2944, 0.2667, 0.7989], ["La", 0.5864, 0.0949, 0.8038], ["O", 0.6502, 0.6781, 0.8982], ["O", 0.1917, 0.8599, 0.7384], ["O", 0.9564, 0.6101, 0.7675], ["La", 0.2707, 0.8249, 0.6651], ["La", 0.3857, 0.1016, 0.7324], ["O", 0.7427, 0.3536, 0.793], ["O", 0.7446, 0.7453, 0.6895], ["La", 0.16, 0.8244, 0.7963], ["O", 0.1777, 0.3401, 0.6306], ["La", 0.003, 0.1911, 0.8643], ["Ti", 0.881, 0.9802, 0.798], ["O", 0.0259, 0.1693, 0.7886], ["O", 0.0488, 0.4423, 0.8545], ["La", 0.4527, 0.4871, 0.868], ["La", 0.0562, 0.2046, 0.7317], ["La", 0.8708, 0.9671, 0.6638], ["O", 0.0081, 0.3796, 0.7483], ["La", 0.4111, 0.1086, 0.9272], ["O", 0.3294, 0.1862, 0.9644], ["La", 0.4814, 0.6647, 0.6675], ["O", 0.4635, 0.6488, 0.7402], ["O", 0.2304, 0.5846, 0.689], ["O", 0.8935, 0.9617, 0.8365], ["O", 0.8232, 0.1667, 0.7016], ["O", 0.657, 0.3294, 0.6325], ["La", 0.9888, 0.4042, 0.8007], ["O", 0.8468, 0.1502, 0.9667], ["La", 0.303, 0.2353, 0.6576], ["O", 0.3279, 0.3086, 0.7447], ["O", 0.9047, 0.5921, 0.9005], ["O", 0.9946, 0.5047, 0.6313], ["La", 0.6618, 0.9385, 0.7302], ["O", 0.1855, 0.8696, 0.965], ["O", 0.6659, 0.5315, 0.7441], ["O", 0.6634, 0.3279, 0.9637], ["O", 0.0365, 0.0231, 0.6299], ["O", 0.805, 0.2054, 0.8347], ["O", 0.8388, 0.1666, 0.6335], ["O", 0.9267, 0.5667, 0.7038], ["O", 0.2115, 0.6155, 0.7865], ["O", 0.3812, 0.8731, 0.8189], ["La", 0.1034, 0.69, 0.9348], ["La", 0.4533, 0.702, 0.7974], ["O", 0.1043, 0.1948, 0.6836], ["O", 0.2313, 0.28, 0.8461], ["O", 0.0019, 0.012, 0.9639], ["La", 0.7429, 0.5706, 0.7971], ["La", 0.87, 0.7688, 0.8708], ["La", 0.631, 0.136, 0.6662], ["O", 0.3343, 0.0601, 0.6827], ["O", 0.4973, 0.5078, 0.9646], ["O", 0.3314, 0.6748, 0.6311], ["O", 0.9982, 0.4777, 0.9639], ["La", 0.243, 0.6867, 0.8634], ["O", 0.0198, 0.6996, 0.836], ["O", 0.8346, 0.6825, 0.631], ["O", 0.5903, 0.0964, 0.7511], ["La", 0.521, 0.8056, 0.9261], ["Ti", 0.9093, 0.0385, 0.9313], ["Ti", 0.4827, 0.4905, 0.7325], ["O", 0.4729, 0.9891, 0.6306], ["O", 0.969, 0.9719, 0.9012]]}, "structure_after_r2scan": {"lattice_angstrom": [[9.228, 5.328, 0.0], [-9.228, 5.328, 0.0], [0.0, 0.0, 46.051]], "sites_fractional": [["Si", 0.9981, 0.503, 0.5966], ["Si", 0.1598, 0.8336, 0.5939], ["Si", 0.0027, 0.0001, 0.595], ["Si", 0.1683, 0.3384, 0.5957], ["Si", 0.3305, 0.6686, 0.5954], ["Si", 0.3333, 0.1661, 0.5852], ["Si", 0.4985, 0.5004, 0.5967], ["Si", 0.6617, 0.832, 0.5964], ["Si", 0.4929, 0.9958, 0.595], ["Si", 0.666, 0.3298, 0.5969], ["Si", 0.8312, 0.6695, 0.5971], ["Si", 0.8317, 0.164, 0.597], ["C", 0.1641, 0.6676, 0.5815], ["C", 0.33, 0.9983, 0.5797], ["C", 0.1671, 0.1699, 0.581], ["C", 0.3337, 0.502, 0.582], ["C", 0.4977, 0.8332, 0.5814], ["C", 0.5013, 0.3344, 0.5819], ["C", 0.6636, 0.6661, 0.5824], ["C", 0.8329, 0.999, 0.5827], ["C", 0.6645, 0.1638, 0.5826], ["C", 0.83, 0.5, 0.5829], ["C", 0.9953, 0.8328, 0.5807], ["C", 0.9983, 0.3335, 0.5828], ["Si", 0.1656, 0.6661, 0.5408], ["Si", 0.3328, 0.9987, 0.539], ["Si", 0.1659, 0.1672, 0.5394], ["Si", 0.3337, 0.5012, 0.5409], ["Si", 0.5001, 0.8332, 0.5407], ["Si", 0.5015, 0.3347, 0.5398], ["Si", 0.6659, 0.6669, 0.5413], ["Si", 0.8326, 0.999, 0.5412], ["Si", 0.6672, 0.1662, 0.5412], ["Si", 0.833, 0.5, 0.5415], ["Si", 0.9978, 0.8321, 0.5404], ["Si", 0.9995, 0.3338, 0.5413], ["C", 0.1667, 0.5, 0.5269], ["C", 0.3333, 0.8333, 0.5269], ["C", 0.1667, 1.0, 0.5269], ["C", 0.3333, 0.3333, 0.5269], ["C", 0.5, 0.6667, 0.5269], ["C", 0.5, 0.1667, 0.5269], ["C", 0.6667, 0.5, 0.5269], ["C", 0.8333, 0.8333, 0.5269], ["C", 0.6667, 1.0, 0.5269], ["C", 0.8333, 0.3333, 0.5269], ["C", 0.0, 0.6667, 0.5269], ["C", 0.0, 0.1667, 0.5269], ["Si", 0.1667, 0.5, 0.4857], ["Si", 0.3333, 0.8333, 0.4857], ["Si", 0.1667, 1.0, 0.4857], ["Si", 0.3333, 0.3333, 0.4857], ["Si", 0.5, 0.6667, 0.4857], ["Si", 0.5, 0.1667, 0.4857], ["Si", 0.6667, 0.5, 0.4857], ["Si", 0.8333, 0.8333, 0.4857], ["Si", 0.6667, 1.0, 0.4857], ["Si", 0.8333, 0.3333, 0.4857], ["Si", 0.0, 0.6667, 0.4857], ["Si", 0.0, 0.1667, 0.4857], ["C", 0.1667, 0.6667, 0.472], ["C", 0.3333, 0.0, 0.472], ["C", 0.1667, 0.1667, 0.472], ["C", 0.3333, 0.5, 0.472], ["C", 0.5, 0.8333, 0.472], ["C", 0.5, 0.3333, 0.472], ["C", 0.6667, 0.6667, 0.472], ["C", 0.8333, 0.0, 0.472], ["C", 0.6667, 0.1667, 0.472], ["C", 0.8333, 0.5, 0.472], ["C", 0.0, 0.8333, 0.472], ["C", 0.0, 0.3333, 0.472], ["Si", 0.1667, 0.6667, 0.431], ["Si", 0.3333, 0.0, 0.431], ["Si", 0.1667, 0.1667, 0.431], ["Si", 0.3333, 0.5, 0.431], ["Si", 0.5, 0.8333, 0.431], ["Si", 0.5, 0.3333, 0.431], ["Si", 0.6667, 0.6667, 0.431], ["Si", 0.8333, 0.0, 0.431], ["Si", 0.6667, 0.1667, 0.431], ["Si", 0.8333, 0.5, 0.431], ["Si", 0.0, 0.8333, 0.431], ["Si", 0.0, 0.3333, 0.431], ["C", 1.0, 0.5, 0.4175], ["C", 0.1667, 0.8333, 0.4175], ["C", 0.0, 0.0, 0.4175], ["C", 0.1667, 0.3333, 0.4175], ["C", 0.3333, 0.6667, 0.4175], ["C", 0.3333, 0.1667, 0.4175], ["C", 0.5, 0.5, 0.4175], ["C", 0.6667, 0.8333, 0.4175], ["C", 0.5, 1.0, 0.4175], ["C", 0.6667, 0.3333, 0.4175], ["C", 0.8333, 0.6667, 0.4175], ["C", 0.8333, 0.1667, 0.4175], ["Si", 1.0, 0.5, 0.3764], ["Si", 0.1667, 0.8333, 0.3764], ["Si", 0.0, 0.0, 0.3764], ["Si", 0.1667, 0.3333, 0.3764], ["Si", 0.3333, 0.6667, 0.3764], ["Si", 0.3333, 0.1667, 0.3764], ["Si", 0.5, 0.5, 0.3764], ["Si", 0.6667, 0.8333, 0.3764], ["Si", 0.5, 1.0, 0.3764], ["Si", 0.6667, 0.3333, 0.3764], ["Si", 0.8333, 0.6667, 0.3764], ["Si", 0.8333, 0.1667, 0.3764], ["C", 0.1667, 0.6667, 0.3627], ["C", 0.3333, 0.0, 0.3627], ["C", 0.1667, 0.1667, 0.3627], ["C", 0.3333, 0.5, 0.3627], ["C", 0.5, 0.8333, 0.3627], ["C", 0.5, 0.3333, 0.3627], ["C", 0.6667, 0.6667, 0.3627], ["C", 0.8333, 0.0, 0.3627], ["C", 0.6667, 0.1667, 0.3627], ["C", 0.8333, 0.5, 0.3627], ["C", 0.0, 0.8333, 0.3627], ["C", 0.0, 0.3333, 0.3627], ["H", 0.1667, 0.6667, 0.3395], ["H", 0.3333, 0.0, 0.3395], ["H", 0.1667, 0.1667, 0.3395], ["H", 0.3333, 0.5, 0.3395], ["H", 0.5, 0.8333, 0.3395], ["H", 0.5, 0.3333, 0.3395], ["H", 0.6667, 0.6667, 0.3395], ["H", 0.8333, 0.0, 0.3395], ["H", 0.6667, 0.1667, 0.3395], ["H", 0.8333, 0.5, 0.3395], ["H", 0.0, 0.8333, 0.3395], ["H", 0.0, 0.3333, 0.3395], ["Si", 0.9982, 0.494, 0.9996], ["Si", 0.1712, 0.8421, 0.9994], ["Si", 0.9978, 0.9982, 0.9993], ["Si", 0.1657, 0.3313, 0.0099], ["Si", 0.3306, 0.6667, 0.9978], ["Si", 0.3358, 0.17, 0.9997], ["Si", 0.5022, 0.5009, 0.9995], ["Si", 0.672, 0.8328, 0.9976], ["Si", 0.5026, 0.0007, 0.9974], ["Si", 0.6673, 0.3312, 0.9999], ["Si", 0.8384, 0.6644, 0.998], ["Si", 0.8331, 0.1577, 0.0018], ["C", 0.1653, 0.6671, 0.0121], ["C", 0.3384, 0.0041, 0.0133], ["C", 0.1662, 0.1642, 0.0141], ["C", 0.3336, 0.501, 0.0134], ["C", 0.5011, 0.8317, 0.0113], ["C", 0.5016, 0.3348, 0.0136], ["C", 0.67, 0.666, 0.0123], ["C", 0.8332, 0.9945, 0.0148], ["C", 0.6679, 0.1645, 0.0133], ["C", 0.8346, 0.4975, 0.0135], ["C", 0.0012, 0.834, 0.013], ["C", 0.9985, 0.3302, 0.0149], ["Si", 0.1662, 0.6675, 0.0538], ["Si", 0.3351, 0.0009, 0.0541], ["Si", 0.1662, 0.1649, 0.0557], ["Si", 0.3343, 0.5013, 0.0554], ["Si", 0.5003, 0.8335, 0.0533], ["Si", 0.5011, 0.3337, 0.0543], ["Si", 0.6681, 0.6668, 0.0537], ["Si", 0.8322, 0.9975, 0.0548], ["Si", 0.6659, 0.1654, 0.0543], ["Si", 0.8336, 0.5001, 0.0542], ["Si", 0.9993, 0.8329, 0.054], ["Si", 0.9987, 0.3329, 0.056], ["C", 0.1667, 0.5, 0.0682], ["C", 0.3333, 0.8333, 0.0682], ["C", 0.1667, 1.0, 0.0682], ["C", 0.3333, 0.3333, 0.0682], ["C", 0.5, 0.6667, 0.0682], ["C", 0.5, 0.1667, 0.0682], ["C", 0.6667, 0.5, 0.0682], ["C", 0.8333, 0.8333, 0.0682], ["C", 0.6667, 1.0, 0.0682], ["C", 0.8333, 0.3333, 0.0682], ["C", 0.0, 0.6667, 0.0682], ["C", 0.0, 0.1667, 0.0682], ["Si", 0.1667, 0.5, 0.1094], ["Si", 0.3333, 0.8333, 0.1094], ["Si", 0.1667, 1.0, 0.1094], ["Si", 0.3333, 0.3333, 0.1094], ["Si", 0.5, 0.6667, 0.1094], ["Si", 0.5, 0.1667, 0.1094], ["Si", 0.6667, 0.5, 0.1094], ["Si", 0.8333, 0.8333, 0.1094], ["Si", 0.6667, 1.0, 0.1094], ["Si", 0.8333, 0.3333, 0.1094], ["Si", 0.0, 0.6667, 0.1094], ["Si", 0.0, 0.1667, 0.1094], ["C", 0.1667, 0.6667, 0.123], ["C", 0.3333, 0.0, 0.123], ["C", 0.1667, 0.1667, 0.123], ["C", 0.3333, 0.5, 0.123], ["C", 0.5, 0.8333, 0.123], ["C", 0.5, 0.3333, 0.123], ["C", 0.6667, 0.6667, 0.123], ["C", 0.8333, 0.0, 0.123], ["C", 0.6667, 0.1667, 0.123], ["C", 0.8333, 0.5, 0.123], ["C", 0.0, 0.8333, 0.123], ["C", 0.0, 0.3333, 0.123], ["Si", 0.1667, 0.6667, 0.164], ["Si", 0.3333, 0.0, 0.164], ["Si", 0.1667, 0.1667, 0.164], ["Si", 0.3333, 0.5, 0.164], ["Si", 0.5, 0.8333, 0.164], ["Si", 0.5, 0.3333, 0.164], ["Si", 0.6667, 0.6667, 0.164], ["Si", 0.8333, 0.0, 0.164], ["Si", 0.6667, 0.1667, 0.164], ["Si", 0.8333, 0.5, 0.164], ["Si", 0.0, 0.8333, 0.164], ["Si", 0.0, 0.3333, 0.164], ["C", 1.0, 0.5, 0.1776], ["C", 0.1667, 0.8333, 0.1776], ["C", 0.0, 0.0, 0.1776], ["C", 0.1667, 0.3333, 0.1776], ["C", 0.3333, 0.6667, 0.1776], ["C", 0.3333, 0.1667, 0.1776], ["C", 0.5, 0.5, 0.1776], ["C", 0.6667, 0.8333, 0.1776], ["C", 0.5, 1.0, 0.1776], ["C", 0.6667, 0.3333, 0.1776], ["C", 0.8333, 0.6667, 0.1776], ["C", 0.8333, 0.1667, 0.1776], ["Si", 1.0, 0.5, 0.2187], ["Si", 0.1667, 0.8333, 0.2187], ["Si", 0.0, 0.0, 0.2187], ["Si", 0.1667, 0.3333, 0.2187], ["Si", 0.3333, 0.6667, 0.2187], ["Si", 0.3333, 0.1667, 0.2187], ["Si", 0.5, 0.5, 0.2187], ["Si", 0.6667, 0.8333, 0.2187], ["Si", 0.5, 1.0, 0.2187], ["Si", 0.6667, 0.3333, 0.2187], ["Si", 0.8333, 0.6667, 0.2187], ["Si", 0.8333, 0.1667, 0.2187], ["C", 0.1667, 0.6667, 0.2324], ["C", 0.3333, 0.0, 0.2324], ["C", 0.1667, 0.1667, 0.2324], ["C", 0.3333, 0.5, 0.2324], ["C", 0.5, 0.8333, 0.2324], ["C", 0.5, 0.3333, 0.2324], ["C", 0.6667, 0.6667, 0.2324], ["C", 0.8333, 0.0, 0.2324], ["C", 0.6667, 0.1667, 0.2324], ["C", 0.8333, 0.5, 0.2324], ["C", 0.0, 0.8333, 0.2324], ["C", 0.0, 0.3333, 0.2324], ["H", 0.1667, 0.6667, 0.2556], ["H", 0.3333, 0.0, 0.2556], ["H", 0.1667, 0.1667, 0.2556], ["H", 0.3333, 0.5, 0.2556], ["H", 0.5, 0.8333, 0.2556], ["H", 0.5, 0.3333, 0.2556], ["H", 0.6667, 0.6667, 0.2556], ["H", 0.8333, 0.0, 0.2556], ["H", 0.6667, 0.1667, 0.2556], ["H", 0.8333, 0.5, 0.2556], ["H", 0.0, 0.8333, 0.2556], ["H", 0.0, 0.3333, 0.2556], ["La", 0.6506, 0.494, 0.9309], ["La", 0.7059, 0.5025, 0.6677], ["O", 0.6583, 0.892, 0.7873], ["O", 0.3129, 0.0514, 0.7871], ["O", 0.6897, 0.8415, 0.9622], ["O", 0.4526, 0.4556, 0.801], ["O", 0.4341, 0.423, 0.6926], ["La", 0.7436, 0.3288, 0.7365], ["O", 0.8494, 0.6538, 0.9629], ["O", 0.2938, 0.827, 0.9056], ["O", 0.3877, 0.3193, 0.9112], ["O", 0.5057, 0.0067, 0.9617], ["O", 0.5996, 0.267, 0.6967], ["O", 0.1588, 0.8525, 0.6282], ["O", 0.4828, 0.8626, 0.6891], ["O", 0.4959, 0.4849, 0.6322], ["O", 0.8791, 0.7959, 0.7867], ["O", 0.6181, 0.2507, 0.9022], ["La", 0.1345, 0.5844, 0.735], ["La", 0.7972, 0.2554, 0.9328], ["O", 0.0021, 0.2081, 0.9176], ["La", 0.8853, 0.7204, 0.7334], ["La", 0.774, 0.368, 0.8632], ["O", 0.6714, 0.5041, 0.8483], ["O", 0.8674, 0.9318, 0.7353], ["La", 0.0196, 0.3564, 0.6638], ["O", 0.319, 0.651, 0.9625], ["La", 0.2461, 0.3696, 0.9386], ["O", 0.6539, 0.8321, 0.632], ["O", 0.3857, 0.6192, 0.8448], ["O", 0.7234, 0.0098, 0.9147], ["O", 0.2917, 0.5362, 0.903], ["La", 0.2569, 0.2246, 0.7999], ["La", 0.5558, 0.0546, 0.8035], ["O", 0.6237, 0.6514, 0.8986], ["O", 0.1552, 0.8194, 0.7382], ["O", 0.9201, 0.5685, 0.768], ["La", 0.2425, 0.7922, 0.6645], ["La", 0.3507, 0.0579, 0.7331], ["O", 0.7043, 0.3142, 0.7931], ["O", 0.71, 0.72, 0.6902], ["La", 0.1282, 0.7862, 0.7972], ["O", 0.1765, 0.3359, 0.6311], ["La", 0.9723, 0.1551, 0.8655], ["Ti", 0.8466, 0.9411, 0.7983], ["O", 0.9919, 0.1331, 0.7892], ["O", 0.015, 0.4058, 0.8532], ["La", 0.425, 0.4548, 0.8679], ["La", 0.0242, 0.1672, 0.7316], ["La", 0.8516, 0.9379, 0.6633], ["O", 0.9699, 0.3397, 0.7465], ["La", 0.3858, 0.0792, 0.928], ["O", 0.3255, 0.1823, 0.9649], ["La", 0.4578, 0.6361, 0.6675], ["O", 0.4269, 0.6091, 0.7398], ["O", 0.2037, 0.5554, 0.6882], ["O", 0.8613, 0.9275, 0.837], ["O", 0.7962, 0.1077, 0.6986], ["O", 0.653, 0.3181, 0.6323], ["La", 0.9536, 0.3585, 0.8007], ["O", 0.8468, 0.1469, 0.9674], ["La", 0.2732, 0.1974, 0.6579], ["O", 0.2965, 0.2698, 0.7446], ["O", 0.8816, 0.5553, 0.9014], ["O", 0.9999, 0.5071, 0.632], ["La", 0.6301, 0.8943, 0.7295], ["O", 0.1839, 0.8642, 0.9644], ["O", 0.6299, 0.4922, 0.7439], ["O", 0.6637, 0.3259, 0.9646], ["O", 0.0311, 0.0211, 0.6298], ["O", 0.7676, 0.1667, 0.8346], ["O", 0.8299, 0.1581, 0.6329], ["O", 0.8985, 0.5376, 0.7038], ["O", 0.1749, 0.5702, 0.7866], ["O", 0.3507, 0.8341, 0.8176], ["La", 0.0838, 0.674, 0.9355], ["La", 0.4174, 0.661, 0.7976], ["O", 0.086, 0.17, 0.6836], ["O", 0.2007, 0.238, 0.8471], ["O", 0.0017, 0.0122, 0.9642], ["La", 0.7028, 0.5288, 0.7974], ["La", 0.8476, 0.7402, 0.871], ["La", 0.6158, 0.1057, 0.6658], ["O", 0.2948, 0.0252, 0.684], ["O", 0.4882, 0.5041, 0.9643], ["O", 0.3275, 0.6709, 0.6307], ["O", 0.9945, 0.4667, 0.9643], ["La", 0.2105, 0.6518, 0.8641], ["O", 0.0101, 0.6874, 0.8398], ["O", 0.8301, 0.6802, 0.6323], ["O", 0.5608, 0.0583, 0.7503], ["La", 0.5055, 0.7793, 0.9257], ["Ti", 0.8831, 0.0116, 0.9331], ["Ti", 0.4472, 0.4511, 0.7317], ["O", 0.4605, 0.984, 0.6294], ["O", 0.9381, 0.9381, 0.903]]}, "definitions": "The barrier for holes is the channel's valence edge less the insulator's, and that for electrons is the insulator's conduction edge less the channel's. By our own rule, the glass's valence edge passes over one filled level for every 20 anions, which in oxides usually puts it 0.2 to 0.7 eV under the highest, and with nitrogen can put it further. Its conduction edge passes over up to as many empty levels that are spread over fewer than ten atoms.", "run_times": ["r²SCAN and HSE06 on the channel's crystal (8 atoms): 8 s on 16 vCPUs (Intel Xeon).", "melt, quench and vibrations of the glass with PET-MAD, 6 runs (92 atoms): 1,781 to 1,910 s each on 4 vCPUs (AMD EPYC).", "r²SCAN relaxation of the glass in the DFT code, 6 runs (92 atoms): 167 to 620 s each on 16 vCPUs (AMD EPYC).", "levels of the glass in the DFT code, once with HSE06 and twice with dielectric-dependent PBE0, 6 runs (92 atoms): 241 to 458 s each on 16 vCPUs (AMD EPYC, Intel Xeon).", "melt and quench of the insulator on the channel with PET-MAD, 10 runs (264 atoms): 790 to 2,253 s each on 16 vCPUs (AMD EPYC, Intel Xeon).", "r²SCAN relaxation of the stack in the DFT code, 10 runs (360 atoms): 262 to 537 s each on 16 vCPUs (Intel Xeon)."]}